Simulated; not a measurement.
{"formula": "BaErAgS3", "space_group": "C2/m", "property": "Bader charges", "method": {"name": "r²SCAN, with Bader's analysis of the density", "program": "our DFT code", "known_error": "In our tests on ten compounds of lanthanides with 4f in the core, our DFT code's charge on the lanthanide was 0.03 to 0.08 e higher than VASP's, and no other element's differed by more."}, "notes": ["Sites are numbered by element in the order of the structure's list, and are given only where an element's atoms differ by 0.05 e or more.", "A Bader charge is not an oxidation state: in a salt it's usually smaller, and in an alloy it also counts how the atoms share the space.", "Our own script averages the atoms' charges, and gives any maximum of the density on a bond between two like atoms of a non-metal or metalloid to those atoms.", "The remaining notes are on the crystal's structure and ground state.", "Er is calculated as trivalent, with its 4f electrons held in the core, so their moment and levels are left out. Its PAW file is pslibrary's, regenerated with an added f projector that was set by agreement with VASP.", "r²SCAN puts Cu's and Ag's filled d levels too high, so such a compound's gap is typically 0.6 to 1.1 eV too narrow, and can close."], "values": {"mean_charges_e": {"Ag": 0.38, "Ba": 1.47, "Er": 1.99, "S": -1.28}, "charges_of_unlike_sites_e": {"S1": -1.19, "S2": -1.12, "S3": -1.36, "S4": -1.32}, "mean_basin_volumes_Å3": {"Ag": 21.1, "Ba": 25.9, "Er": 15.0, "S": 28.2}}, "structure": {"cell": {"a": 17.442, "b": 4.03, "c": 8.553, "beta": 102.87}, "sites": [["Ag", "4i", 0.0188, 0, 0.7104], ["Ba", "4i", 0.3642, 0, 0.9296], ["Er", "4i", 0.3363, 0, 0.4198], ["S", "2a", 0, 0, 0], ["S", "2d", 0, 0.5, 0.5], ["S", "4i", 0.1748, 0, 0.3707], ["S", "4i", 0.1763, 0, 0.7997]], "relaxed_in": "r²SCAN", "starting_structure": "a measured one from the Crystallography Open Database"}, "ground_state": {"method": "r²SCAN", "program": "our DFT code", "energy_above_hull_meV_per_atom": 11, "magnetic_order_without_4f_moments": "none"}, "run_times": {"this_property": ["Our DFT code, r²SCAN single point with Bader charges (12 atoms, 162 k-points): 28 s on 4 vCPUs (Intel Xeon)."]}}